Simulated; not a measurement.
{"conductor": "TiSi2 (C54)", "space_group": "Fddd", "grain_boundary": "asymmetric 107° boundary (3 1 -7)/(-1 -5 7)", "series": ["Asymmetric high-angle grain boundaries in TiSi2 (C54)"], "method_of_the_energies": "Plane-wave PAW DFT in our DFT code, at 0 K, without vibrations or spin–orbit coupling. The periodic cell has 204 atoms, and two boundaries about 17 Å apart, which an inversion makes alike. r²SCAN relaxed its atoms (to 0.015 eV/Å, on a coarser mesh, and without the program's test for saddles) and its third vector. The energies are single points on a mesh of 24 k-points in the whole zone, in a single layer along the normal, with a Gaussian smearing of 0.15 eV extrapolated to none, and with the search for lower electronic states on. Those in PBEsol and RPBE are on r²SCAN's structures, scaled evenly to each method's own bulk volume. The plane waves fade out smoothly around 450 eV in r²SCAN, 450 eV in PBEsol and 450 eV in RPBE. The boundary's energy is the excess over the perfect crystal, strained as each grain is, on the same k-points in the plane, so that much of their error cancels.", "method_of_the_resistance": "Landauer transmission at zero bias between two semi-infinite perfect crystals, from plane-wave PAW DFT in our DFT code, in r²SCAN, PBEsol and LAK (the meta-GGA of Lebeda, Aschebrock and Kümmel), all on one structure. The junction's potential comes from a slab of 290 atoms, with about 15 Å or more of each crystal, k-points that span 38 Å or more, a Gaussian smearing of 0.1 eV and no search for lower electronic states. Each crystal's potential comes from a bulk run of its own. The plane waves fade out smoothly around 360 eV in r²SCAN, 330 eV in PBEsol and 570 eV in LAK. The conductance per area, G, is averaged over the electrons' energies at 300 K, with the atoms at rest, and is summed over 58 inequivalent k-points in r²SCAN, on a fixed mesh of 14×8. With G₁ and G₂ the perfect crystals' ballistic conductances, the specific resistance is 1/G − (1/G₁ + 1/G₂)/2, a formula that takes the arriving electrons' directions to be randomised. 1 fΩ m² is 10⁻¹⁵ Ω m². The junction is one boundary of the periodic cell, cut midway to the next on each side, and not relaxed again. The program's second, refined self-consistent run was left out.", "structure_found_by": "Learned potentials only proposed the structures. 4 independent searches, and one more from their best, made 15,262 trials on the learned PET-MAD-XS, many with annealing, that varied the grains' slide and the boundary's number of atoms, and exchanged unlike atoms, at the crystal's own composition. The learned PET-MAD ranked the best, and another learned potential annealed the lowest again. r²SCAN relaxed 17 candidates, and this is the lowest that ended soundly, as the relaxation's mesh ranked them. No larger repeat was tried, and the search kept the boundary to a layer about 10 Å thick.", "tests": "These tests began from our usual meshes, which have a single layer of k-points along the normal. We tested one randomly drawn high-angle boundary in each of nine conductors, in r²SCAN. Grains about 1.7 times as thick changed the energy by at most 3%. Outside MoSi2, they changed the resistance by 4% in Cu and by under 2% in the rest. In six, 18 Å of each crystal in place of 11, and a finer sum over k-points, each changed the resistance by under 1%. MoSi2's changed by 7% with a longer slab and by 2% with a finer sum. Searches twice as long, from other seeds, changed the energy by at most 1.9% for eight boundaries in elemental metals and eight in compounds, but two of their resistances by 5 and 9%. For one boundary each in CoAl, RhAl, IrAl, NiSi and NiSi2, 22 Å of each crystal in place of 15 changed the resistance by at most 0.4%, though a crystal's potential had strayed by up to 0.5 eV. On 15 ordered grain boundaries in 11 conductors, 25 Å of each crystal in the slab changed the resistance by at most 0.5%. As a second code, SIESTA with TBtrans repeated 21 of our smaller general boundaries and faults in PBEsol, on the same structures and by the same formula. Of those, 9 had guests, and all were drawn at random. Our DFT code's whole resistance differed from SIESTA's by a median 0.9%, and by at most 19%.", "lab_check": "We found no usable measurement of the resistance of a boundary or fault in such a compound. On elemental metals' clean boundaries this method missed its lab check, as in earlier studies, since real polycrystals resisted up to several times as much. These energies haven't been compared with measurements.", "geometry": {"chosen": "At random, from the boundaries with unlike planes on the two sides that fit a small periodic cell, are turned by over 15° and lie over 10° from a symmetric one. It stands for a general boundary, but isn't a draw from a real film's.", "lower grain": {"plane": "(3 1 -7)", "along_x": "[-2 -1 -1]"}, "upper grain": {"plane": "(-1 -5 7)", "along_x": "[-2 -1 -1]"}, "disorientation_deg": 107, "that_smallest_equivalent_rotation's_axis_from_the_boundary's_normal_deg": 35, "largest_strain_of_either_grain_in_the_plane_percent": 0.29, "r²SCAN_lattice_constants_A": [4.779, 8.228, 8.521]}, "energy_J_m2": {"r²SCAN": 1.34, "PBEsol": 1.44, "RPBE": 1.25}, "resistance": {"r²SCAN": {"specific_resistance_fOhm_m2": 1.98, "conductance_per_fOhm_m2": 0.275, "perfect_crystal's_ballistic_conductance_per_fOhm_m2": 0.605, "percent_of_channels_reflected": 54.6, "percent_that_must_reflect_for_want_of_a_channel_at_the_same_wavevector_of_this_cell": 10.0, "change_in_the_resistance_on_every_other_k_point_percent": -0.3}, "PBEsol": {"specific_resistance_fOhm_m2": 1.98, "conductance_per_fOhm_m2": 0.2754, "perfect_crystal's_ballistic_conductance_per_fOhm_m2": 0.605, "percent_of_channels_reflected": 54.5, "percent_that_must_reflect_for_want_of_a_channel_at_the_same_wavevector_of_this_cell": 9.5, "change_in_the_resistance_on_every_other_k_point_percent": 0.0}, "LAK": {"specific_resistance_fOhm_m2": 1.96, "conductance_per_fOhm_m2": 0.2774, "perfect_crystal's_ballistic_conductance_per_fOhm_m2": 0.608, "percent_of_channels_reflected": 54.4, "percent_that_must_reflect_for_want_of_a_channel_at_the_same_wavevector_of_this_cell": 10.0, "change_in_the_resistance_on_every_other_k_point_percent": -0.5}}, "its_range_across_methods_as_percent_of_their_mean": 1.1, "resistivity_that_one_such_boundary_across_a_line_every_10_nm_would_add_uOhm_cm": {"r²SCAN": 19.8, "PBEsol": 19.8, "LAK": 19.6}, "resistance_over_that_of_a_wall_that_scatters_every_electron_at_random": {"r²SCAN": 1.2, "PBEsol": 1.2, "LAK": 1.2}, "copper_by_the_same_methods": {"of": "the mean of six asymmetric high-angle grain boundaries", "specific_resistance_fOhm_m2": {"r²SCAN": 0.185, "PBEsol": 0.184, "LAK": 0.19}, "this_one's_over_that": {"r²SCAN": 11, "PBEsol": 11, "LAK": 10}}, "another_form_of_this_boundary": {"about": "In r²SCAN, the next form, as the relaxation's mesh ranked them.", "energy_J_m2": 1.39, "specific_resistance_fOhm_m2": 2.21}, "the_boundary": {"about": "In r²SCAN, against the perfect crystal with as many atoms. An atom is disturbed if its dozen or so nearest neighbours lie, as a root mean square, over 0.25 Å from their places on either side, where one of the wrong element counts as missing.", "repeat's_area_A2": 87.3, "excess_volume_A3_per_A2": 0.2, "disturbed_atoms_per_nm2": 44.7, "thickness_of_their_layer_A": 7.3, "change_in_pairs_within_2.99_A_per_nm2": {"Si–Si": -2.3, "Si–Ti": -11.5, "Ti–Ti": 2.3}, "shortest_distances_A": {"Si–Si": {"here": 2.3, "in_the_bulk": 2.52}, "Si–Ti": {"here": 2.47, "in_the_bulk": 2.55}, "Ti–Ti": {"here": 2.76, "in_the_bulk": 3.19}}, "roomiest_hole's_distance_to_its_atoms_A": {"here": 2.22, "in_the_bulk": 1.74}}, "structure": {"repeat_in_the_plane_A": [[7.6103, 0.0, 0.0], [2.3854, 11.4693, 0.0]], "lower_crystal": {"fills_the_heights_below_A": 0.0, "vectors_A": [[-7.6103, 0.0, 0.0], [-2.3854, -11.4693, 0.0], [0.7452, -4.6081, 0.9609]], "atoms_A": [["Ti", 7.647, 3.723, 0.12], ["Ti", 10.704, 3.138, 0.841], ["Si", 14.491, 1.431, 1.406], ["Si", 13.035, 3.661, 1.718], ["Si", 12.216, 0.822, 0.516], ["Si", 9.192, 5.454, 1.165]]}, "atoms_between_A": [["Ti", 7.642, 3.713, 0.095], ["Si", 8.451, 10.06, 0.253], ["Si", 6.133, 6.042, 0.436], ["Si", 4.609, 0.823, 0.5], ["Si", 4.689, 8.278, 0.784], ["Ti", 3.083, 3.134, 0.817], ["Ti", 3.165, 10.576, 1.083], ["Si", 1.58, 5.451, 1.151], ["Si", 6.903, 1.418, 1.429], ["Si", 7.74, 7.676, 1.508], ["Si", 5.416, 3.657, 1.661], ["Ti", 6.232, 10.006, 1.829], ["Si", 2.325, 0.854, 2.047], ["Ti", 3.909, 5.974, 2.052], ["Si", 2.406, 8.308, 2.398], ["Si", 0.874, 3.082, 2.41], ["Si", 8.573, 10.545, 2.74], ["Ti", 6.949, 5.383, 2.74], ["Ti", 4.671, 1.347, 2.983], ["Si", 5.46, 7.711, 3.097], ["Si", 3.153, 3.684, 3.302], ["Si", 4.019, 9.966, 3.418], ["Si", 1.663, 5.906, 3.613], ["Ti", 7.688, 0.838, 3.835], ["Si", 6.164, 3.165, 3.981], ["Ti", 7.795, 8.211, 4.012], ["Si", 6.316, 10.499, 4.342], ["Si", 4.739, 5.302, 4.381], ["Si", 2.556, 1.2, 4.41], ["Ti", 3.2, 7.61, 4.742], ["Ti", 0.945, 3.618, 4.876], ["Si", 9.443, 9.873, 4.999], ["Si", 6.965, 5.894, 5.222], ["Si", 5.305, 0.765, 5.417], ["Si", 5.543, 8.203, 5.562], ["Ti", 4.016, 3.007, 5.616], ["Ti", 4.161, 10.557, 5.934], ["Si", 2.438, 5.269, 5.938], ["Si", 6.668, 2.725, 6.276], ["Si", 8.575, 7.501, 6.371], ["Si", 1.532, 1.702, 6.412], ["Ti", 7.171, 9.845, 6.739], ["Si", 9.468, 11.374, 6.853], ["Ti", 4.634, 5.981, 6.86], ["Si", 3.295, 8.328, 7.172], ["Si", 3.643, 0.747, 7.364], ["Ti", 7.712, 5.095, 7.512], ["Si", 6.475, 7.498, 7.724], ["Ti", 2.647, 3.507, 7.962], ["Si", 5.458, 3.937, 8.035], ["Si", 2.33, 6.142, 8.242], ["Si", 4.819, 9.874, 8.315], ["Si", 8.951, 8.982, 8.638], ["Ti", 1.158, 0.73, 8.728], ["Ti", 8.087, 11.363, 9.047], ["Si", 8.069, 3.193, 9.148], ["Si", 4.614, 2.147, 9.201], ["Si", 4.21, 5.338, 9.612], ["Si", 7.338, 6.369, 9.654], ["Ti", 3.561, 7.843, 9.752], ["Ti", 6.618, 8.844, 9.837], ["Si", 5.716, 11.31, 10.094], ["Si", 2.703, 10.371, 10.228], ["Si", 2.589, 2.521, 10.391], ["Ti", 1.806, 5.114, 10.556], ["Si", 7.128, 1.538, 10.566], ["Ti", 6.406, 4.237, 10.803], ["Si", 8.805, 7.778, 10.905], ["Si", 5.594, 6.866, 11.163], ["Si", 8.074, 10.424, 11.394], ["Si", 4.952, 9.507, 11.598], ["Ti", 4.819, 1.526, 11.643], ["Si", 4.056, 4.111, 11.835], ["Ti", 1.766, 0.645, 11.885], ["Si", 0.985, 3.26, 12.154], ["Si", 3.352, 6.826, 12.214], ["Si", 7.925, 5.927, 12.495], ["Ti", 2.626, 9.418, 12.589], ["Ti", 7.174, 8.511, 12.811], ["Si", 7.077, 0.563, 12.907], ["Si", 6.388, 11.125, 13.136], ["Si", 6.339, 3.24, 13.189], ["Si", 3.286, 2.335, 13.488], ["Ti", 5.57, 5.821, 13.491], ["Ti", 2.523, 4.934, 13.732], ["Si", 4.826, 8.416, 13.835], ["Si", 1.763, 7.53, 14.053], ["Si", 4.113, 11.096, 14.208], ["Si", 8.66, 10.199, 14.439], ["Ti", 0.952, 2.241, 14.487], ["Ti", 5.507, 1.35, 14.717], ["Si", 7.797, 4.838, 14.759], ["Si", 4.739, 3.951, 15.004], ["Si", 7.095, 7.505, 15.143], ["Si", 4.033, 6.599, 15.373], ["Ti", 6.327, 10.103, 15.454], ["Ti", 3.264, 9.209, 15.682], ["Si", 3.182, 1.25, 15.741], ["Si", 0.116, 0.361, 15.985], ["Si", 2.468, 3.929, 16.087], ["Si", 7.017, 3.032, 16.334], ["Ti", 1.701, 6.522, 16.398]], "upper_crystal": {"fills_the_heights_above_A": 16.515, "vectors_A": [[-7.6103, 0.0, 0.0], [-2.3854, -11.4693, 0.0], [2.9841, -3.5906, 0.9585]], "atoms_A": [["Ti", -1.359, 5.627, 16.636], ["Ti", 1.7, 6.522, 16.395], ["Si", 5.486, 8.232, 16.935], ["Si", 4.033, 6.612, 15.378], ["Si", 3.209, 8.204, 18.013], ["Si", 0.191, 4.839, 14.777]]}}, "notes_on_the_results": {"doubts": ["In r²SCAN another form, within 0.04 J/m² of this one, resists 11% more."]}, "run_times": ["r²SCAN relaxation of the bulk, in our DFT code (6 atoms): 46 s on 16 vCPUs (AMD EPYC).", "r²SCAN relaxation of the two strained crystals, in our DFT code (6 atoms): 30 s on one H100.", "search for the boundary's low forms, on the learned potentials PET-MAD-XS and PET-MAD, 5 runs: 5,455 to 5,482 s each on 32 vCPUs (AMD EPYC, Intel Xeon).", "anneals by molecular dynamics, and relaxations with a learned potential, and not DFT, 3 runs (186 to 204 atoms): 257 to 307 s each on one shared H100.", "r²SCAN relaxation of a form of the boundary, in our DFT code, 17 runs (186 to 204 atoms): 10 to 17 s each on one H100.", "r²SCAN single points of the grains' perfect crystals, in our DFT code, 2 runs (6 atoms): 8 to 14 s each on one H100.", "r²SCAN single point of the bicrystal, in our DFT code, 2 runs (186 to 204 atoms): 33 to 45 s each on one H100.", "PBEsol relaxation of the bulk, in our DFT code (6 atoms): 30 s on 16 vCPUs (AMD EPYC).", "PBEsol single point of the bicrystal, in our DFT code (204 atoms): 26 s on one H100.", "PBEsol single points of the grains' perfect crystals, in our DFT code (6 atoms): 18 s on one H100.", "RPBE relaxation of the bulk, in our DFT code (6 atoms): 29 s on 16 vCPUs (AMD EPYC).", "RPBE single point of the bicrystal, in our DFT code (204 atoms): 30 s on one H100.", "RPBE single points of the grains' perfect crystals, in our DFT code (6 atoms): 11 s on one H100.", "r²SCAN transmission in our DFT code, 2 runs (281 to 290 atoms): 108 to 118 s each on one H100.", "PBEsol transmission in our DFT code (290 atoms): 96 s on one H100.", "LAK transmission in our DFT code (290 atoms): 163 s on one H100."]}